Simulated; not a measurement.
{"molecule": "TiF4(C2H4)", "what": "How (ethylene)tetrafluorotitanium ionises, takes up an electron and breaks into ions, in the gas", "formula": "C2H4F4Ti", "ligands": {"C2H4": "ethylene"}, "about": "Each species is calculated as one molecule in vacuum, in its lowest form found. Molecules are chosen to fill series, and some have never been made.", "series": ["The ions of MF4(C2H4), in the gas", "The ions of TiF4L (L neutral), in the gas", "Ions by the loss of F from MF4(C2H4), in the gas", "Ions by the loss of F from TiF4L (L neutral), in the gas", "Ions by the loss of C2H4 from MF4(C2H4), in the gas", "Ions by the loss of L from TiF4L (L neutral), in the gas"], "method": {"program": "PySCF 2.15.1, with density fitting. Our own code converges most of its orbitals, by direct minimisation, moves the atoms, and does some of its sums in a faster order.", "structures": "Relaxed in ωB97X-D3(BJ) and def2-TZVP (def2-SVP on C and H past 12 atoms), with core potentials beyond Kr, and with diffuse s and p functions for an anion. Differences of its forces gave the harmonic vibrations. Hirshfeld's charges and spins rest on spherical, spin-restricted Hartree–Fock atoms in their ground configurations, with fractional fillings.", "search": "A neutral's shapes, conformers and spins were searched with the learned potential OrbMol-v2, and then with DFT. Each ion was relaxed in its likely spins, first in def2-SVP, from the neutral's structure, from forms that the potential proposed and, with up to 8 atoms, from stretched and bent ones. It's the lowest form that any start reached, even if its bonds changed. Other isomers weren't searched for, and may lie lower.", "energies": "Differences of single points on those structures, with all electrons and scalar relativity (X2C), in x2c-TZVPPall with diffuse s, p and d functions (on H, x2c-TZVPall with a diffuse s). Each electronic state is the lowest found in ωB97X-D3(BJ), and the other methods start from it. Open shells are unrestricted, and so is a singlet where that was found to lower it. The main method is ωB97M-V, whose VV10 term is added after convergence, and B2GP-PLYP is a double hybrid. Each species has the spin that is lowest in ωB97M-V, unless all three other functionals put another lower. PBE0, and r²SCAN more so, tend to spread a hole or an extra electron too widely, which makes such ions too stable. An anion counts only if it holds its electron, in ωB97M-V and at its own structure, since the energy of one that doesn't depends on the basis.", "CCSD(T)": "On BHandHLYP's determinant of the same state, in x2c-QZVPPall with diffuse s to f functions (on H, x2c-TZVPPall with diffuse s and p). The empty orbitals are cut to the natural ones with fillings over about 10⁻⁴, and MP2 adds the rest. The valence is correlated, with the outer core of groups 1 to 12 and the filled d shell of groups 13 and 14. It isn't extrapolated to a complete basis.", "shared_terms": "Every method's value includes the same spin–orbit shift, from two-component X2C with Boettger's screening, in a split-valence basis, with 30% exact and 70% non-collinear Slater exchange, whose spin part is scaled where a transition metal's spin would otherwise change. In tests that scaling itself lowered a state by up to 0.14 eV (2% of an ionisation energy), and which states had it isn't recorded. The shift can also miss much of a degenerate level's lowering, which matters most in small radicals of heavy metals. Adiabatic values and thresholds are for 0 K, with the same unscaled zero-point energies. Vertical ones have none. An affinity is positive where the anion lies below the neutral.", "neutrals_whose_search_was_refined_in_PBE0-D3(BJ)_in_dft": ["TiF4(C2H4)", "TiF4", "C2H4"]}, "checks_against_measurements": ["On 24 measured vertical ionisation energies of transition metals' compounds (d⁰ and d¹⁰ halides and oxides, metallocenes and two carbonyls), ωB97M-V is off by a mean of 0.22 eV (2.3%), which passes the limit of 5% that was set beforehand, as do its trends. It had no case like this one, so this counts as unchecked.", "On 23 measured adiabatic ionisation energies of transition metals' compounds (small oxides, carbonyls, Cp compounds and three monofluorides), ωB97M-V is off by a mean of 0.22 eV (2.9%), which passes the limit of 5% that was set beforehand, as do its trends. It had no case like this one, so this counts as unchecked.", "On 36 measured adiabatic electron affinities of transition metals' compounds (mostly oxides and carbonyls, with only two halides), ωB97M-V is off by a mean of 0.20 eV (9.8%), which passes the limit of 12% that was set beforehand, as do its trends. It had no case like this one, so this counts as unchecked.", "On 14 measured vertical detachment energies (two thirds of them of metal halides' closed-shell anions), ωB97M-V is off by a mean of 0.13 eV (2.7%), but that is too few to judge. It gave no value for 1 more. Its mean signed error is -2.0%, and its largest is 0.22 eV. Its differences between related molecules are 17% off, and 5 of the 5 that are clearly not zero have the right sign. The other methods' mean errors are PBE0-D3(BJ) 11.1% on 14, r²SCAN-D4 15.0% on 14, B2GP-PLYP-D3(BJ) 5.4% on 14, CCSD(T) 1.2% on 14.", "On 16 measured thresholds of dissociative ionisation (of halomethanes, three hydrides and three carbonyls), ωB97M-V is off by a mean of 0.25 eV (2.1%), which passes the limit of 3% that was set beforehand, as do its trends. It had no case like this one, so this counts as unchecked.", "Vertical affinities and the other thresholds have no check of their own."], "check_of_the_search": "120 of these molecules, of up to 25 atoms, were drawn at random and calculated again from other starts, with twice the search. Of 63 main-group ones, 59 kept their ionisation energies and adiabatic affinity within 0.05 eV (about 0.5% of an ionisation energy), and in 1 a value changed by over 0.2 eV or only one search found the ion. Of 57 with a transition metal, 54 kept their ionisation energies and adiabatic affinity within 0.05 eV (about 0.5% of an ionisation energy), and in none a value changed by over 0.2 eV or only one search found the ion.", "check_in_a_second_code": "Psi4 1.11 repeated ωB97M-V's single points for 56 small molecules drawn at random, from its own first guess and with no search for the electronic state. Of 99 adiabatic ionisation energies and affinities, 88 agree within 0.02 eV (about 0.2% of an ionisation energy, or 1% of an affinity), and 9 differ by over 0.1 eV. In 8 of those Psi4's total energies are the higher, as they would be if it stopped in a higher state. The median difference is 0.3 meV. ", "doubts": ["Some of these results are doubtful; see the notes after them."], "ionisation": {"vertical_ionisation_energy": {"eV": {"ωB97M-V": 11.2, "PBE0-D3(BJ)": 11.12, "r²SCAN-D4": 10.97, "B2GP-PLYP-D3(BJ)": 11.21, "CCSD(T)": 11.41}, "agreement": "They agree on its sign, and span 0.44 eV (4% of ωB97M-V's).", "of_which_eV": {"spin–orbit": 0.0}}, "adiabatic_ionisation_energy": {"the_ion_is": "loosely held pieces", "eV": {"ωB97M-V": 10.05, "PBE0-D3(BJ)": 9.99, "r²SCAN-D4": 9.94, "B2GP-PLYP-D3(BJ)": 10.08, "CCSD(T)": 10.26}, "agreement": "They agree on its sign, and span 0.32 eV (3% of ωB97M-V's).", "of_which_eV": {"zero-point": -0.07, "spin–orbit": 0.0}}, "the_ion's_relaxation_from_the_neutral's_structure_in_ωB97M-V_eV": -1.08, "the_orbital_that_is_emptied_in_ωB97M-V": {"percent_on": {"C 2p": 88, "F 2p": 8}, "rms_radius_Å": 1.5, "without_that_electron_it_is_a": "doublet"}, "notes": ["TiF4(C2H4)⁺ has 2 stretched or broken Ti–C bonds (4.00, 4.48 Å). Without the long bonds, its pieces are TiF4 (Hirshfeld charge +0.18) and C2H4 (Hirshfeld charge +0.82).", "A spectrum is unlikely to show the adiabatic value, since that form is so unlike the neutral, and a barrier may lie between them."]}, "attachment": {"vertical_electron_affinity": {"eV": {"ωB97M-V": 0.67, "PBE0-D3(BJ)": 0.6, "r²SCAN-D4": 0.43, "B2GP-PLYP-D3(BJ)": 0.54, "CCSD(T)": 0.59}, "agreement": "They agree on its sign, and span 0.24 eV (36% of ωB97M-V's).", "of_which_eV": {"spin–orbit": 0.0}}, "adiabatic_electron_affinity": {"the_ion_is": "loosely held pieces", "eV": {"ωB97M-V": 1.77, "PBE0-D3(BJ)": 1.6, "r²SCAN-D4": 1.14, "B2GP-PLYP-D3(BJ)": 1.63, "CCSD(T)": 1.66}, "agreement": "They agree on its sign, and span 0.63 eV (36% of ωB97M-V's).", "of_which_eV": {"zero-point": 0.09, "spin–orbit": 0.0}}, "anion's_vertical_detachment_energy": {"the_ion_is": "loosely held pieces", "eV": {"ωB97M-V": 2.89, "PBE0-D3(BJ)": 2.74, "r²SCAN-D4": 2.18, "B2GP-PLYP-D3(BJ)": 2.72, "CCSD(T)": 2.78}, "agreement": "They agree on its sign, and span 0.71 eV (25% of ωB97M-V's).", "of_which_eV": {"spin–orbit": 0.0}}, "the_ion's_relaxation_from_the_neutral's_structure_in_ωB97M-V_eV": -1.01, "the_extra_electron's_orbital_in_the_relaxed_anion_in_ωB97M-V": {"percent_on": {"Ti 3d": 74, "F 2p": 14, "beyond the free atoms' filled and partly filled shells": 9}, "rms_radius_Å": 1.1, "without_that_electron_it_is_a": "singlet"}, "notes": ["TiF4(C2H4)⁻ has 2 stretched or broken Ti–C bonds (4.15, 4.16 Å). Without the long bonds, its pieces are TiF4 (Hirshfeld charge -0.92) and C2H4 (Hirshfeld charge -0.08).", "A spectrum is unlikely to show the adiabatic value, since that form is so unlike the neutral, and a barrier may lie between them."]}, "breaking": {"a_threshold_is": "The least energy that an electron has to bring, for two parts at rest in their lowest forms. An ion can appear later than that, since no barrier or rate of breaking is calculated, and attachment happens only at the molecule's resonances, which aren't calculated either. A negative threshold means that the step gives out energy. To break a bond into neutrals or an ion pair, an electron usually has to excite the molecule first, which can take several eV more than the energy given. Only the breaks that are listed were calculated, and another, such as one within a ligand or the loss of H2 or HX, may need less.", "breaks": [{"parts": [{"species": "TiF3(C2H4)", "name": "(ethylene)trifluorotitanium", "spins": {"TiF3(C2H4)": "doublet", "TiF3(C2H4)⁺": "singlet", "TiF3(C2H4)⁻": "singlet"}, "in_ωB97M-V_eV": {"adiabatic ionisation energy": 7.92, "adiabatic electron affinity": 1.87}}, {"species": "F", "name": "fluorine atom", "spins": {"F": "doublet", "F⁺": "triplet", "F⁻": "singlet"}, "in_ωB97M-V_eV": {"adiabatic ionisation energy": 17.43, "adiabatic electron affinity": 3.34}}], "thresholds": [{"bond dissociation energy at 0 K": "TiF4(C2H4) → TiF3(C2H4) + F", "eV": {"ωB97M-V": 5.15, "PBE0-D3(BJ)": 5.05, "r²SCAN-D4": 5.34, "B2GP-PLYP-D3(BJ)": 5.37, "CCSD(T)": 5.37}, "agreement": "They agree on its sign, and span 0.32 eV (6% of ωB97M-V's).", "of_which_eV": {"zero-point": -0.09, "spin–orbit": 0.0}}, {"dissociative ionisation": "e⁻ + TiF4(C2H4) → TiF3(C2H4)⁺ + F + 2 e⁻", "eV": {"ωB97M-V": 13.08, "PBE0-D3(BJ)": 12.94, "r²SCAN-D4": 13.1, "B2GP-PLYP-D3(BJ)": 13.04, "CCSD(T)": 13.15}, "agreement": "They agree on its sign, and span 0.21 eV (2% of ωB97M-V's).", "of_which_eV": {"zero-point": -0.06, "spin–orbit": 0.0}, "dissociation_energy_of_TiF4(C2H4)⁺_into_these_in_ωB97M-V_eV": 3.03}, {"dissociative ionisation": "e⁻ + TiF4(C2H4) → TiF3(C2H4) + F⁺ + 2 e⁻", "eV": {"ωB97M-V": 22.58, "PBE0-D3(BJ)": 22.48, "r²SCAN-D4": 22.87, "B2GP-PLYP-D3(BJ)": 22.74, "CCSD(T)": 22.7}, "agreement": "They agree on its sign, and span 0.39 eV (2% of ωB97M-V's).", "of_which_eV": {"zero-point": -0.09, "spin–orbit": 0.0}, "dissociation_energy_of_TiF4(C2H4)⁺_into_these_in_ωB97M-V_eV": 12.54}, {"dissociative attachment": "e⁻ + TiF4(C2H4) → TiF3(C2H4)⁻ + F", "eV": {"ωB97M-V": 3.29, "PBE0-D3(BJ)": 3.21, "r²SCAN-D4": 3.52, "B2GP-PLYP-D3(BJ)": 3.32, "CCSD(T)": 3.26}, "agreement": "They agree on its sign, and span 0.31 eV (9% of ωB97M-V's).", "of_which_eV": {"zero-point": -0.15, "spin–orbit": 0.0}, "dissociation_energy_of_TiF4(C2H4)⁻_into_these_in_ωB97M-V_eV": 5.05}, {"dissociative attachment": "e⁻ + TiF4(C2H4) → TiF3(C2H4) + F⁻", "eV": {"ωB97M-V": 1.82, "PBE0-D3(BJ)": 1.83, "r²SCAN-D4": 2.06, "B2GP-PLYP-D3(BJ)": 2.02, "CCSD(T)": 2.03}, "agreement": "They agree on its sign, and span 0.24 eV (13% of ωB97M-V's).", "of_which_eV": {"zero-point": -0.09, "spin–orbit": 0.0}, "dissociation_energy_of_TiF4(C2H4)⁻_into_these_in_ωB97M-V_eV": 3.58}, {"ion pair": "e⁻ + TiF4(C2H4) → TiF3(C2H4)⁺ + F⁻ + e⁻", "eV": {"ωB97M-V": 9.74, "PBE0-D3(BJ)": 9.72, "r²SCAN-D4": 9.81, "B2GP-PLYP-D3(BJ)": 9.68, "CCSD(T)": 9.81}, "agreement": "They agree on its sign, and span 0.13 eV (1% of ωB97M-V's).", "of_which_eV": {"zero-point": -0.06, "spin–orbit": 0.0}}]}, {"parts": [{"species": "TiF4", "name": "titanium tetrafluoride", "spins": {"TiF4": "singlet", "TiF4⁺": "doublet", "TiF4⁻": "doublet"}, "in_ωB97M-V_eV": {"adiabatic ionisation energy": 14.38, "adiabatic electron affinity": 1.76}}, {"species": "C2H4", "name": "ethylene", "spins": {"C2H4": "singlet", "C2H4⁺": "doublet"}, "in_ωB97M-V_eV": {"adiabatic ionisation energy": 10.23}, "notes": ["No form of C2H4⁻ was found that holds its electron and lies less than 1 eV above C2H4, in ωB97X-D3(BJ) and without zero-point energy."]}], "thresholds": [{"bond dissociation energy at 0 K": "TiF4(C2H4) → TiF4 + C2H4", "eV": {"ωB97M-V": 0.15, "PBE0-D3(BJ)": 0.14, "r²SCAN-D4": 0.17, "B2GP-PLYP-D3(BJ)": 0.16, "CCSD(T)": 0.16}, "agreement": "They agree on its sign, and span 0.03 eV (20% of ωB97M-V's).", "of_which_eV": {"zero-point": -0.06, "spin–orbit": 0.0}}, {"dissociative ionisation": "e⁻ + TiF4(C2H4) → TiF4⁺ + C2H4 + 2 e⁻", "eV": {"ωB97M-V": 14.53, "PBE0-D3(BJ)": 14.45, "r²SCAN-D4": 14.48, "B2GP-PLYP-D3(BJ)": 14.56, "CCSD(T)": 14.63}, "agreement": "They agree on its sign, and span 0.18 eV (1% of ωB97M-V's).", "of_which_eV": {"zero-point": -0.1, "spin–orbit": 0.0}, "dissociation_energy_of_TiF4(C2H4)⁺_into_these_in_ωB97M-V_eV": 4.48}, {"dissociative ionisation": "e⁻ + TiF4(C2H4) → TiF4 + C2H4⁺ + 2 e⁻", "eV": {"ωB97M-V": 10.38, "PBE0-D3(BJ)": 10.35, "r²SCAN-D4": 10.34, "B2GP-PLYP-D3(BJ)": 10.44, "CCSD(T)": 10.63}, "agreement": "They agree on its sign, and span 0.29 eV (3% of ωB97M-V's).", "of_which_eV": {"zero-point": -0.12, "spin–orbit": 0.0}, "dissociation_energy_of_TiF4(C2H4)⁺_into_these_in_ωB97M-V_eV": 0.34}, {"dissociative attachment": "e⁻ + TiF4(C2H4) → TiF4⁻ + C2H4", "eV": {"ωB97M-V": -1.61, "PBE0-D3(BJ)": -1.43, "r²SCAN-D4": -0.98, "B2GP-PLYP-D3(BJ)": -1.47, "CCSD(T)": -1.49}, "agreement": "They agree on its sign, and span 0.63 eV (39% of ωB97M-V's).", "of_which_eV": {"zero-point": -0.12, "spin–orbit": 0.0}, "dissociation_energy_of_TiF4(C2H4)⁻_into_these_in_ωB97M-V_eV": 0.16}, {"ion pair": "e⁻ + TiF4(C2H4) → TiF4⁻ + C2H4⁺ + e⁻", "eV": {"ωB97M-V": 8.62, "PBE0-D3(BJ)": 8.78, "r²SCAN-D4": 9.19, "B2GP-PLYP-D3(BJ)": 8.81, "CCSD(T)": 8.98}, "agreement": "They agree on its sign, and span 0.57 eV (7% of ωB97M-V's).", "of_which_eV": {"zero-point": -0.18, "spin–orbit": 0.0}}]}], "notes": ["In ωB97M-V the lowest dissociative ionisation here is e⁻ + TiF4(C2H4) → TiF4 + C2H4⁺ + 2 e⁻, at 10.38 eV. It's the lowest in the other methods too.", "In ωB97M-V the lowest dissociative attachment here is e⁻ + TiF4(C2H4) → TiF4⁻ + C2H4, at -1.61 eV. It's the lowest in the other methods too."]}, "structures": [{"species": "TiF4(C2H4)", "spin": "singlet", "in_ωB97X-D3(BJ)": {"parts": [{"part": "Ti", "count": 1, "Hirshfeld_charge_e": 0.75}, {"part": "F", "count": 3, "distances_Å": {"Ti–F": 1.757}, "Hirshfeld_charge_e": -0.22}, {"part": "F", "count": 1, "distances_Å": {"Ti–F": 1.744}, "Hirshfeld_charge_e": -0.21}, {"part": "C2H4", "count": 1, "distances_Å": {"Ti–C": [2.994, 3.011]}, "Hirshfeld_charge_e": 0.11}], "angles_degrees": {"C2H4–Ti–F": [74, 79, 80, 176], "F–Ti–F": [102, 103, 115, 116]}, "zero_point_energy_eV": 1.719, "atoms_Å": "Ti 0.000 0.000 0.000; F 0.149 -1.748 0.082; F -1.470 0.685 0.668; F -0.205 0.272 -1.710; F 1.460 0.903 0.360; C -0.349 -0.728 2.901; C 0.961 -0.531 2.785; H -1.006 0.037 3.298; H -0.808 -1.667 2.607; H 1.618 -1.303 2.396; H 1.424 0.401 3.088"}}, {"species": "TiF4(C2H4)⁺", "spin": "doublet", "⟨S²⟩_in_ωB97M-V": 0.75, "starts_relaxed": {"by the learned potential": 24, "by DFT": 3}, "in_ωB97X-D3(BJ)": {"parts": [{"part": "Ti", "count": 1, "Hirshfeld_charge_e": 0.89, "Hirshfeld_spin": 0.01}, {"part": "F", "count": 3, "distances_Å": {"Ti–F": 1.724}, "Hirshfeld_charge_e": -0.17, "Hirshfeld_spin": 0.0}, {"part": "F", "count": 1, "distances_Å": {"Ti–F": 1.823}, "Hirshfeld_charge_e": -0.18, "Hirshfeld_spin": 0.06}, {"part": "C2H4", "count": 1, "distances_Å": {"Ti–C": [4.002, 4.477]}, "Hirshfeld_charge_e": 0.82, "Hirshfeld_spin": 0.93}], "angles_degrees": {"C2H4–Ti–F": [3, 104, 109, 110], "F–Ti–F": [107, 108, 111]}, "zero_point_energy_eV": 1.651, "atoms_Å": "Ti 0.000 0.000 0.000; F 1.112 -1.313 -0.110; F 0.815 1.519 -0.011; F -1.019 -0.154 1.382; F -1.071 -0.055 -1.474; C -2.659 -0.302 -2.976; C -2.005 0.437 -3.979; H -2.547 -1.380 -2.920; H -3.370 0.176 -2.311; H -1.354 -0.057 -4.694; H -2.135 1.513 -4.047"}}, {"species": "TiF4(C2H4)⁻", "spin": "doublet", "⟨S²⟩_in_ωB97M-V": 0.75, "starts_relaxed": {"by the learned potential": 24, "by DFT": 3}, "in_ωB97X-D3(BJ)": {"parts": [{"part": "Ti", "count": 1, "Hirshfeld_charge_e": 0.48, "Hirshfeld_spin": 0.9}, {"part": "F", "count": 2, "distances_Å": {"Ti–F": 1.86}, "Hirshfeld_charge_e": -0.36, "Hirshfeld_spin": 0.02}, {"part": "F", "count": 2, "distances_Å": {"Ti–F": 1.871}, "Hirshfeld_charge_e": -0.34, "Hirshfeld_spin": 0.03}, {"part": "C2H4", "count": 1, "distances_Å": {"Ti–C": [4.146, 4.161]}, "Hirshfeld_charge_e": -0.08, "Hirshfeld_spin": 0.0}], "angles_degrees": {"C2H4–Ti–F": [61, 116, 121], "F–Ti–F": [103, 122, 123]}, "zero_point_energy_eV": 1.632, "atoms_Å": "Ti 0.000 0.000 0.000; F 0.150 -1.513 1.073; F 0.859 -0.503 -1.584; F 0.795 1.629 0.418; F -1.830 0.385 0.050; C -2.720 0.088 -3.148; C -1.625 -0.275 -3.805; H -2.705 0.246 -2.073; H -3.664 0.238 -3.666; H -0.680 -0.423 -3.288; H -1.640 -0.434 -4.881"}}], "notes_on_the_results": {"doubts": ["ωB97M-V is 0.36 eV from CCSD(T) for e⁻ + TiF4(C2H4) → TiF4⁻ + C2H4⁺ + e⁻, so the main value is unsure.", "CCSD(T) is unsure, since its triples move it by 0.69 eV for the anion's vertical detachment energy (and over 0.6 eV for 1 threshold)."]}, "run_times": ["ωB97X-D3(BJ) relaxations of a neutral species, with its vibrations, and its single points in four functionals and with spin–orbit coupling, and its ions at that structure, its Hartree–Fock orbitals and its dipole in small fields, in PySCF (11 atoms): 997 s on 8 vCPUs (AMD EPYC).", "CCSD(T) in a quadruple-zeta basis, in PySCF, 6 runs (11 atoms): 604 to 3,550 s each on 32 vCPUs (AMD EPYC, Intel Xeon).", "search over the ions' shapes, conformers and spins, with the learned potential OrbMol-v2, 4 runs (5 to 11 atoms): 18 to 64 s each on 4 vCPUs (AMD EPYC).", "ωB97X-D3(BJ) relaxations of a cation, with its vibrations, and its single points in four functionals and with spin–orbit coupling, in PySCF (11 atoms): 955 s on 8 vCPUs (AMD EPYC).", "ωB97X-D3(BJ) relaxations of an anion, with its vibrations, and its single points in four functionals and with spin–orbit coupling, in PySCF (11 atoms): 1,533 s on 8 vCPUs (AMD EPYC).", "search over shapes, conformers and spins, with the learned potential OrbMol-v2 (10 atoms): 41 s on 4 vCPUs (AMD EPYC).", "ωB97X-D3(BJ) relaxations of a neutral species, with its vibrations, and its single points in four functionals and with spin–orbit coupling, and its ions at that structure, its Hartree–Fock orbitals and its dipole in small fields, in PySCF, 4 runs (1 to 10 atoms): 14 to 1,624 s each on 4 vCPUs (AMD EPYC, Intel Xeon).", "CCSD(T) in a quadruple-zeta basis, in PySCF, 12 runs (5 to 10 atoms): 130 to 3,328 s each on 16 vCPUs (AMD EPYC, Intel Xeon).", "ωB97X-D3(BJ) relaxations of a cation, with its vibrations, and its single points in four functionals and with spin–orbit coupling, in PySCF, 4 runs (1 to 10 atoms): 10 to 857 s each on 4 vCPUs (AMD EPYC).", "ωB97X-D3(BJ) relaxations of an anion, with its vibrations, and its single points in four functionals and with spin–orbit coupling, in PySCF, 3 runs (1 to 10 atoms): 13 to 1,553 s each on 4 vCPUs (AMD EPYC).", "CCSD(T) in a quadruple-zeta basis, in PySCF, 5 runs (1 to 6 atoms): 7 to 25 s each on 4 vCPUs (AMD EPYC).", "ωB97X-D3(BJ) relaxations of an anion, in PySCF (6 atoms): 246 s on 4 vCPUs (Intel Xeon)."]}